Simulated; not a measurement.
{"formula": "PbBi2Se2S2", "space_group": "R-3m", "property": "Bader charges", "method": {"name": "r²SCAN+rVV10, with Bader's analysis of the density", "program": "our DFT code", "known_error": "In our tests on over 100 crystals, our DFT code's and VASP's mean charges of an element differed by 0.01 e in the median, and by about 0.3 e at most, in perchlorates, where our DFT code's match a calculation with all the electrons."}, "notes": ["A Bader charge is not an oxidation state: in a salt it's usually smaller, and in an alloy it also counts how the atoms share the space.", "Our own script averages the atoms' charges, and gives any maximum of the density on a bond between two like atoms of a non-metal or metalloid to those atoms.", "The values leave out spin–orbit coupling.", "The remaining notes are on the crystal's structure and ground state.", "The ground state's two gaps alone don't show whether spin–orbit coupling has inverted the bands.", "Without spin–orbit coupling, the gap in r²SCAN+rVV10 of a compound of Pb, Bi or Po can be far wider than the real one, as it is in PbTe and Bi₂Te₃.", "With spin–orbit coupling a gap in r²SCAN+rVV10 is usually too narrow, unless the bands are inverted, so it needn't be nearer the real one than the gap without."], "structure": {"cell": {"a": 4.122, "c": 39.239}, "sites": [["Pb", "3a", 0, 0, 0], ["Bi", "6c", 0, 0, 0.4243], ["Se", "6c", 0, 0, 0.1306], ["S", "6c", 0, 0, 0.2887]], "relaxed_in": "r²SCAN+rVV10", "starting_structure": "a guess, made by putting other elements into another crystal's structure, and relaxing or resizing it with learned potentials"}, "values": {"mean_charges_e": {"Pb": 1.05, "Bi": 1.17, "Se": -0.66, "S": -1.04}, "mean_basin_volumes_Å3": {"Pb": 24.1, "Bi": 23.6, "Se": 33.4, "S": 27.2}}, "ground_state": {"method": "r²SCAN+rVV10", "program": "our DFT code", "energy_above_hull_meV_per_atom": 1, "magnetic_order": "none"}, "run_times": {"this_property": ["Our DFT code, r²SCAN+rVV10 single point with Bader charges (7 atoms, 256 k-points): 23 s on 4 vCPUs (Intel Xeon)."]}}